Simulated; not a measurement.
{"formula": "NaV2O4", "space_group": "Pmmn", "property": "effective masses", "method": {"name": "r²SCAN+U without spin–orbit coupling or phonons, as the bare bands' conductivity masses, averaged over each edge's carriers at 300 K", "program": "The DFT code and BoltzTraP2 26.3.1", "known_error": "We have no test on magnets, whose masses depend strongly on the functional and the U."}, "notes": ["A carrier's mass is the harmonic mean over directions.", "The distance to the next band is the least at one k-point, among the states within 0.1 eV of the edge.", "A density-of-states mass is that of one band with both spins which would hold as many carriers.", "The moments are held in their order, which a real crystal may have lost at 300 K. Another order, even of nearly the same energy, can halve or double a heavy mass.", "These masses can depend strongly on the U, and with the same U two codes differed by a quarter in one of our tests. Real carriers in such a crystal may hop as small polarons, which are left out.", "The remaining notes are on the crystal's structure and ground state.", "A real form can lie above another if it is made at high pressure or temperature. DFT can also misrank two forms, as r²SCAN puts rutile above anatase, and hcp Co above bcc.", "In our tests on oxides, the gap in r²SCAN with a U missed measured ones by 0.5 eV on average, and was about as often too wide as too narrow.", "r²SCAN+U can choose the wrong magnetic order, or give one to a crystal that really has none."], "caution": "Some of these results are doubtful; see the notes after them.", "values": {"electron_mass_mₑ": 2.9, "electron_masses_by_direction_mₑ": {"along c": 1.7, "along a": 2.5, "along b": 17}, "electron_density_of_states_mass_mₑ": 2.3, "effective_density_of_conduction_states_at_300_K_per_cm3": 8.8e+19, "conduction_bottom_at": "Γ", "distance_to_the_next_conduction_band_of_its_spin_eV": 0.0, "distance_to_the_conduction_bottom_of_the_other_spin_eV": 0.81, "hole_mass_mₑ": 1.7, "hole_masses_by_direction_mₑ": {"along c": 0.8, "along a": 2.9, "along b": 6.0}, "hole_density_of_states_mass_mₑ": 1.4, "effective_density_of_valence_states_at_300_K_per_cm3": 4e+19, "valence_top_at": "Γ", "distance_to_the_next_valence_band_of_its_spin_eV": 0.0, "distance_to_the_valence_top_of_the_other_spin_eV": 2.52}, "structure": {"origin_choice": 2, "cell": {"a": 5.981, "b": 11.267, "c": 4.948}, "sites": [["Na", "2a", 0.25, 0.25, 0.1561], ["Na", "2b", 0.25, 0.75, 0.4704], ["V", "4c", 0, 0, 0], ["V", "4e", 0.25, 0.01, 0.5168], ["O", "4e", 0.25, 0.0977, 0.8257], ["O", "4e", 0.25, 0.5824, 0.1808], ["O", "8g", 0.0058, 0.5929, 0.6631]], "relaxed_in": "r²SCAN+U (U = 1 eV on V)", "starting_structure": "a calculated one from the Materials Project"}, "ground_state": {"method": "r²SCAN+U", "program": "dft", "energy_above_hull_meV_per_atom": 35, "magnetic_order": "ferromagnetic", "kind_of_order_is_decided_in_this_method": false}, "notes_on_the_results": {"notes": ["The gap of these bands, 0.33 eV, is well under HSE06's, 1.46, but HSE06 can overstate the gaps of such compounds, so either may be the nearer.", "The real crystal may be a metal, without these band edges.", "The remaining notes are on the crystal's structure and ground state.", "Another structure of this formula, one from the Materials Project in space group Pnma, lies 35 meV per atom below the crystal.", "The magnetic order is undecided, since the lowest states are too close to rank with confidence.", "The gap depends on the order: in r²SCAN+U and on the same k-points, another state, with opposed spins and no net moment, has a gap that is 0.08 eV wider."]}, "run_times": {"this_property": ["r²SCAN+U single point with band energies, 5 runs (28 atoms, 128 k-points, spin-polarised): from 34 s (bands at 40 k-points) to 1.7 min (bands at 320 k-points) on 16 vCPUs (AMD EPYC), summing to 6.0 min.", "BoltzTraP2, band interpolation and Boltzmann transport (28 atoms, 12 bands, 488 irreducible k-points): 8 s on 4 vCPUs (AMD EPYC).", "Together these used 97 vCPU-minutes."]}}